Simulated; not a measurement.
{"formula": "La4Cu6MnS10", "space_group": "P-1", "property": "band gap and magnetic moments under pressure", "method": {"name": "r²SCAN, from cells of slightly less and more volume with the shape and atoms relaxed, at 0 K", "program": "dft", "known_error": "In our tests of r²SCAN on nine mostly stiff crystals without moments, the gap's dE/d ln V was on average 1.0 eV from the measured one and its dE/dP 7 meV per GPa, though a soft crystal's error per GPa can be many times that, and those tests say nothing of a magnet's slopes."}, "notes": ["The remaining notes are on the crystal's structure and ground state.", "r²SCAN can choose the wrong magnetic order, or give one to a crystal that really has none."], "caution": "Some of these results are doubtful; see the notes after them.", "structure": {"cell": {"a": 6.604, "b": 7.301, "c": 8.822, "alpha": 83.56, "beta": 74.3, "gamma": 89.86}, "sites": [["La", "2i", 0.2234, 0.426, 0.6722], ["La", "2i", 0.4421, 0.0899, 0.2523], ["Cu", "2i", 0.057, 0.8391, 0.5492], ["Cu", "2i", 0.1671, 0.4041, 0.0734], ["Cu", "2i", 0.2764, 0.7039, 0.1543], ["Mn", "1a", 0, 0, 0], ["S", "2i", 0.0293, 0.9142, 0.283], ["S", "2i", 0.1802, 0.4069, 0.3315], ["S", "2i", 0.1804, 0.6924, 0.9187], ["S", "2i", 0.372, 0.2056, 0.9258], ["S", "2i", 0.41, 0.7707, 0.4997]], "relaxed_in": "r²SCAN", "starting_structure": "a measured one from the Crystallography Open Database"}, "values": {"gap_slope_with_pressure_meV_per_GPa": -3.5, "gap_slope_with_log_volume_eV": 0.27, "least_direct_gap_slope_with_log_volume_eV": -0.41, "log_moment_slope_with_log_volume": 0.06, "hydrostatic_bulk_modulus_GPa": 78.0}, "ground_state": {"method": "r²SCAN", "program": "dft", "energy_above_hull_meV_per_atom": 6, "band_gap_eV": 1.77, "magnetic_order": "antiferromagnetic"}, "notes_on_the_results": {"notes": ["With 2% less and more volume (steps of 0.02 in ln V), and the shape and atoms relaxed, in the same magnetic order, the pressure changes by +1.62 and −1.50 GPa, which is a bulk modulus of 78.0 GPa. Each 1% of volume changes a by 0.49%, b by 0.21% and c by 0.30%, and the angles too.", "The r²SCAN gap changes by −8 meV when squeezed and by +3 meV when stretched, so dE/d ln V is 0.27 eV and dE/dP is −3.5 meV per GPa. The two sides differ, so that slope is rough.", "The least direct gap changes by +6 meV when squeezed and by −11 meV when stretched, so its dE/d ln V is −0.41 eV and its dE/dP is 5.3 meV per GPa. The two sides differ, so that slope is rough.", "The integral of the spin density's size, which is 0.24 μB per atom, changes by −0.12% when squeezed and by +0.11% when stretched, so d ln m/d ln V is 0.06.", "A slope of under 1 eV in the volume is within the method's error, so even its sign is unsure.", "The remaining notes are on the crystal's structure and ground state.", "Without a U, the gap in r²SCAN of a compound with moments on an open d shell can be several times too narrow."]}, "run_times": {"this_property": ["r²SCAN relaxation in a fixed cell, 11 runs (42 atoms, 48 k-points, spin-polarised): from 66 s (2 steps) to 2.5 min (5 steps) on 16 vCPUs (AMD EPYC), summing to 22 min.", "r²SCAN single point with band energies, 3 runs (42 atoms, 48 k-points, bands at 70 k-points, spin-polarised): 2.2 to 2.5 min each on 16 vCPUs (AMD EPYC), summing to 7.0 min.", "Together these used 7.7 vCPU-hours."]}}